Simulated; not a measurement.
{"material": "amorphous Ge₂₅As₂₂Se₅₃", "family": "selector and phase-change alloys", "design": {"base": "Se", "second": "As", "second_percent": 22, "third": "Ge", "third_percent": 25, "fourth": null, "fourth_percent": 0}, "nominal_atomic_percent": {"As": 22.0, "Ge": 25.0, "Se": 53.0}, "method": "One cell of this glass, which learned potentials quenched from the melt and DFT then relaxed. One cell's values scatter about the glass's. The melts were cooled under a load, which was chosen to bring six trial glasses near their measured densities. So fast a quench leaves more disorder than a real glass has, and the composition may really crystallise or unmix. VASP then calculated the cells in r²SCAN+rVV10 at one k-point, without spin. A cell counts as relaxed if no force is over 0.15 eV/Å. A learned potential proposes how the ions follow a strain or a field, and directions in which it slides are pinned. That can leave one cell's modulus a fifth too high. The moduli are Voigt's averages, an upper bound. Neighbours are counted within 0.4 Å of the sum of their covalent radii but not across four-membered rings, and their means are over the atoms. The mean bond length averages each kind of bond's median. The formation energy is from the elements' crystals and molecules, whose runs had their own cutoff and k-meshes, with no correction. The electrons' responses are plain r²SCAN's. The spectrum is of independent electrons on a finer mesh, with the empty bands raised by HSE06's shift. Tauc's line is fitted where α is 100,000 to 400,000 per cm. The index is at 1550 nm, from that spectrum alone. The index leaves out the defects' absorption, below the Tauc gap or under 0.25 eV in r²SCAN. A nearly gapless cell's index can be a fifth from the others'.", "check_against_measurements": {"summary": "Against measurements on chalcogenide films and glasses, this method's mean error, and its root-mean-square error in a change, were: density 3% low and 4% (32 cases, and 1 with no value); Young's modulus 14% low and 20% (32 cases); index 7% high and 11% (18 cases); dielectric constant κ 4% high and 24% (8 cases, and 2 with no value); Tauc gap 22% low and 29% (27 cases). Over amorphous materials of all sorts, they were 1% high and 2% for 50 bond lengths, and 1% high and 13% for 53 coordination numbers. Between like materials the Tauc gap did no better than predicting no change. There were too few cases to judge dielectric constant κ. No formation energy or thermal conductivity was compared.", "properties": {"density": {"bar": "met", "least_change_taken_as_resolved": "10%"}, "Young's modulus": {"bar": "missed, with an error in a change of 20%, against a bar of 13% and 44% for predicting no change", "least_change_taken_as_resolved": "22%"}, "refractive index": {"bar": "missed, with an error in a change of 11%, against a bar of 3.5% and 22% for predicting no change", "least_change_taken_as_resolved": "13%"}, "mean bond length": {"bar": "missed, with an error in a change of 2.7% among films, against a bar of 2% and 22% for predicting no change", "least_change_taken_as_resolved": "4%"}, "mean coordination number": {"bar": "missed, with an error in a change of 13% (15% among films), against a bar of 10% and 69% for predicting no change", "least_change_taken_as_resolved": "17%"}}, "failed": {"Tauc gap, between like materials": "an error in a change of 29%, against a bar of 9% and 24% for predicting no change"}}, "atoms_in_the_cell": {"As": 22, "Ge": 25, "Se": 53}, "density_g_per_cm3": 4.374, "youngs_modulus_gpa": 19.296, "mean_coordination": 2.72, "mean_bond_length_angstrom": 2.413, "formation_energy_ev_per_atom": -0.128, "static_dielectric_constant": 9.461, "refractive_index": 2.769, "tauc_gap_ev": 1.39, "bulk_modulus_gpa": 14.303, "shear_modulus_gpa": 7.566, "electronic_dielectric_constant": 7.242, "hse06_gap_between_levels_at_gamma_ev": 1.122, "failures": [], "structure_from_the_learned_potential": {"cubic_cell_side_angstrom": 14.312, "positions_angstrom": {"As": [[9.087, 12.301, 1.641], [13.158, 5.165, 10.686], [11.147, 1.434, 12.399], [13.778, 9.701, 13.668], [4.991, 6.076, 10.71], [4.406, 12.88, 0.612], [11.781, 9.871, 12.228], [7.632, 11.262, 3.437], [5.955, 7.832, 9.198], [12.25, 3.139, 13.821], [10.443, 3.243, 10.826], [11.402, 4.97, 12.4], [1.172, 4.695, 11.297], [5.999, 0.485, 7.818], [10.401, 9.71, 7.938], [7.995, 0.289, 6.358], [4.584, 2.513, 11.087], [4.447, 8.005, 7.239], [12.632, 2.984, 9.62], [14.005, 9.382, 11.219], [1.469, 3.155, 13.235], [3.065, 12.125, 9.52]], "Ge": [[12.789, 7.307, 7.292], [7.327, 5.331, 10.993], [7.27, 4.956, 0.252], [7.336, 8.304, 13.033], [2.092, 2.977, 5.232], [4.481, 0.403, 4.6], [13.194, 10.77, 6.081], [12.639, 12.2, 2.648], [2.372, 14.119, 3.477], [0.442, 5.1, 6.672], [8.689, 12.562, 8.944], [7.539, 8.371, 5.153], [10.352, 2.023, 4.392], [4.081, 9.25, 12.428], [7.047, 6.167, 7.768], [2.959, 13.597, 11.495], [1.345, 6.706, 0.153], [4.133, 9.563, 1.578], [1.74, 11.757, 3.909], [7.26, 2.329, 2.779], [9.554, 1.537, 7.913], [10.564, 3.598, 1.23], [14.208, 11.843, 11.18], [6.686, 9.397, 1.987], [10.163, 0.095, 2.668]], "Se": [[3.852, 3.49, 13.159], [5.787, 3.838, 1.767], [9.122, 10.417, 9.856], [8.823, 6.785, 6.324], [3.053, 10.878, 14.203], [12.377, 0.08, 1.733], [4.619, 13.312, 6.482], [11.795, 3.514, 3.24], [11.319, 7.778, 9.076], [0.765, 1.446, 3.993], [4.987, 13.748, 12.782], [12.348, 11.156, 8.242], [1.257, 10.996, 6.106], [3.916, 10.802, 3.631], [2.606, 1.357, 10.343], [12.385, 5.099, 6.561], [0.767, 7.087, 7.936], [12.209, 12.594, 4.927], [6.32, 0.155, 3.042], [0.75, 12.706, 9.121], [8.958, 1.642, 1.11], [4.451, 2.713, 5.112], [0.309, 11.014, 2.176], [1.074, 13.078, 12.852], [11.487, 1.546, 6.361], [9.291, 5.615, 1.303], [9.251, 9.738, 4.271], [8.554, 12.331, 6.605], [2.869, 9.903, 10.382], [2.868, 7.533, 1.854], [1.138, 4.463, 0.913], [12.494, 8.624, 5.321], [10.366, 14.133, 9.45], [1.559, 5.188, 4.578], [13.41, 7.507, 0.233], [8.608, 8.983, 0.574], [13.284, 1.307, 11.265], [6.347, 7.453, 3.333], [11.98, 12.252, 11.938], [6.299, 10.262, 12.242], [6.52, 13.325, 9.629], [1.292, 3.056, 7.484], [7.658, 3.588, 12.635], [8.131, 4.401, 8.943], [8.313, 3.301, 4.635], [6.125, 9.671, 6.538], [2.699, 0.154, 1.153], [8.769, 7.183, 11.511], [4.261, 4.234, 9.373], [1.992, 6.756, 12.177], [11.004, 10.884, 1.553], [5.147, 5.88, 6.323], [5.789, 6.73, 13.983]]}}, "structure_relaxed_by_dft": {"cubic_cell_side_angstrom": 14.267, "positions_angstrom": {"As": [[9.128, 12.266, 1.6], [13.14, 5.4, 10.79], [11.216, 1.558, 12.322], [13.572, 9.496, 13.716], [4.884, 5.954, 10.646], [4.398, 12.781, 0.565], [11.682, 9.651, 12.138], [7.623, 11.295, 3.398], [5.844, 7.793, 9.228], [12.266, 3.28, 13.798], [10.431, 3.383, 10.785], [11.338, 5.111, 12.436], [1.18, 4.793, 11.328], [5.927, 0.491, 7.943], [10.301, 9.64, 7.887], [7.946, 0.451, 6.5], [4.542, 2.414, 10.9], [4.382, 8.044, 7.227], [12.666, 3.268, 9.583], [13.978, 9.252, 11.275], [1.531, 3.124, 13.155], [2.959, 12.179, 9.443]], "Ge": [[12.686, 7.269, 7.253], [7.249, 5.294, 10.924], [7.229, 4.96, 0.215], [7.329, 8.302, 12.955], [2.11, 2.951, 5.197], [4.532, 0.385, 4.587], [13.162, 10.687, 6.058], [12.662, 12.173, 2.622], [2.414, 14.029, 3.507], [0.415, 5.065, 6.632], [8.651, 12.496, 8.92], [7.502, 8.42, 5.176], [10.374, 1.982, 4.432], [4.125, 9.285, 12.279], [6.961, 6.169, 7.736], [2.84, 13.562, 11.462], [1.379, 6.602, 0.266], [4.14, 9.494, 1.555], [1.754, 11.668, 3.908], [7.274, 2.326, 2.716], [9.574, 1.655, 8.086], [10.546, 3.575, 1.215], [14.092, 11.728, 11.22], [6.71, 9.424, 1.939], [10.169, 0.089, 2.669]], "Se": [[3.929, 3.458, 12.987], [5.761, 3.822, 1.734], [9.04, 10.318, 9.827], [8.76, 6.79, 6.316], [3.036, 10.78, 14.097], [12.387, 0.084, 1.699], [4.62, 13.281, 6.479], [11.804, 3.439, 3.212], [11.201, 7.692, 9.027], [0.798, 1.421, 3.944], [4.903, 13.681, 12.682], [12.298, 11.033, 8.222], [1.289, 10.742, 6.042], [3.98, 10.874, 3.537], [2.466, 1.361, 10.297], [12.309, 5.065, 6.504], [0.713, 7.056, 7.905], [12.344, 12.605, 4.912], [6.355, 0.149, 2.989], [0.61, 12.642, 9.125], [8.968, 1.632, 1.052], [4.477, 2.698, 5.09], [0.353, 10.957, 2.129], [0.994, 13.033, 12.85], [11.458, 1.462, 6.382], [9.246, 5.585, 1.304], [9.222, 9.764, 4.27], [8.534, 12.432, 6.568], [2.898, 9.906, 10.253], [2.785, 7.557, 2.002], [1.386, 4.325, 0.974], [12.374, 8.577, 5.274], [10.28, 14.072, 9.541], [1.562, 5.166, 4.548], [13.337, 7.229, 0.25], [8.633, 8.925, 0.535], [13.303, 1.458, 11.105], [6.296, 7.529, 3.353], [11.872, 12.071, 12.014], [6.334, 10.333, 12.269], [6.424, 13.128, 9.611], [1.241, 2.999, 7.426], [7.644, 3.567, 12.563], [8.056, 4.376, 8.875], [8.348, 3.303, 4.559], [6.106, 9.707, 6.586], [2.702, 0.082, 1.159], [8.679, 7.185, 11.35], [4.263, 4.151, 9.19], [2.165, 6.731, 12.313], [11.015, 10.802, 1.62], [5.06, 5.935, 6.27], [5.736, 6.748, 13.875]]}}, "run_times": ["melt and quench on a learned NEP in LAMMPS, and an anneal on PET-MAD-S 1.6, 6 runs (100 atoms): 1,054 to 1,286 s each on 4 vCPUs (AMD EPYC).", "r²SCAN+rVV10 relaxation in VASP, 6 runs (100 atoms): 457 to 1,302 s each on 16 vCPUs (AMD EPYC, Intel Xeon).", "r²SCAN response to a field in VASP, 4 runs (100 atoms): 1,257 to 2,899 s each on 16 vCPUs (AMD EPYC, Intel Xeon).", "r²SCAN+rVV10 force constants in VASP, 4 runs (100 atoms): 488 to 794 s each on 16 vCPUs (AMD EPYC).", "r²SCAN+rVV10 elastic constants in VASP, 5 runs (100 atoms): 843 to 1,632 s each on 16 vCPUs (AMD EPYC).", "HSE06 levels in VASP, 4 runs (100 atoms): 219 to 263 s each on 16 vCPUs (AMD EPYC, Intel Xeon).", "r²SCAN optical spectrum in VASP, 4 runs (100 atoms): 509 to 682 s each on 16 vCPUs (AMD EPYC).", "r²SCAN+rVV10 elastic constants in VASP, with no result: 329 s on 16 vCPUs (Intel Xeon)."]}